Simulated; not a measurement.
{"formula": "Ca3AlN3", "space_group": "P2_1/c", "property": "refractive index and optical absorption", "method": {"name": "r²SCAN by independent particles, moved to HSE06's gap, without excitons, local fields, phonons or spin–orbit coupling", "program": "dft", "known_error": "In our tests on 54 crystals with direct gaps over 1.2 eV, it missed the refractive index measured below the gap by 3% on average, while Abbe numbers were about a quarter too high, and absorption near the edge was often only half the measured."}, "notes": ["The onsets share the error of HSE06's gap. In our tests on 150 semiconductors to which it gave 1 to 4 eV, HSE06 missed the measured gap by 0.3 eV on average, and was up to about 1 eV too narrow in ionic ones.", "The remaining notes are on the crystal's structure and ground state.", "The gap in r²SCAN is typically 20 to 30% too narrow, by our tests."], "values": {"refractive_index_at_long_wavelengths": 2.24, "electronic_permittivity": 5.03, "refractive_index_at_589_nm": 2.35, "refractive_index_at_589_nm_by_polarisation": {"at 16° from a": 2.33, "at 12° from c": 2.35, "along b": 2.36}, "birefringence_at_long_wavelengths": 0.025, "birefringence_at_589_nm": 0.038, "abbe_number": 16, "onset_of_direct_absorption_at_1_per_μm_eV": 3.86, "onset_above_band_gap_eV": 0.22, "onset_of_direct_absorption_at_10_per_μm_eV": 3.97, "direct_absorption_at_589_nm_per_μm": 0, "efficiency_of_an_ideal_solar_cell_0.5_μm_thick_by_direct_absorption_percent": 0.2}, "structure": {"cell": {"a": 6.854, "b": 6.099, "c": 9.761, "beta": 93.83}, "sites": [["Ca", "4e", 0.076, 0.1419, 0.1494], ["Ca", "4e", 0.3529, 0.7175, 0.8047], ["Ca", "4e", 0.3729, 0.2069, 0.9238], ["Al", "4e", 0.1602, 0.5904, 0.0601], ["N", "4e", 0.1033, 0.0388, 0.3823], ["N", "4e", 0.2584, 0.6242, 0.5288], ["N", "4e", 0.3397, 0.0685, 0.6762]], "relaxed_in": "r²SCAN", "starting_structure": "a calculated one from the Materials Project"}, "ground_state": {"method": "r²SCAN", "program": "dft", "energy_above_hull_meV_per_atom": 0, "magnetic_order": "none"}, "notes_on_the_results": {"notes": ["Every transition is moved up by 0.54 eV, which makes the least direct gap 3.77 eV, as in HSE06. The band gap in HSE06 is 3.64 eV, and without phonons nothing is absorbed between the two.", "The transition across r²SCAN's least direct gap, at Γ, is forbidden or nearly so: its Kane energy 2|p|²/m is under 0.01 eV. The first transition at that point whose mean Kane energy is 1 eV or more lies 0.10 eV higher.", "The polarisations' onsets lie close together: their spread, from where one reaches 1 per μm to where all do, is 0.07 eV.", "Up to 11 eV, the mean ε₂, smoothed, has a peak of 7.7 at 5.5 eV."]}, "run_times": {"this_property": ["HSE06 single point with band energies (28 atoms, 18 k-points, bands at 6 k-points): 1.8 min on 16 vCPUs (AMD EPYC).", "r²SCAN single point with independent-particle optics, 2 runs (28 atoms, 48 k-points): 10 s (1 k-point for the optics, 105 empty bands) and 6.1 min (146 empty bands) on 16 vCPUs.", "Together these used 2.2 vCPU-hours."]}}